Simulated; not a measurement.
{"formula": "Cs2NpBr2Cl4", "space_group": "I4/mmm", "property": "Mössbauer parameters", "of": {"nucleus": "237Np"}, "method": {"name": "r²SCAN", "program": "dft", "known_error": "In our tests its isomer shifts missed 6 measured ones by 6 mm/s on average, of a range of 92."}, "notes": ["The parameters are for atoms at rest. They are calculated with harder PAW data than usual. Velocities are for the γ ray of 59.54 keV. They are calculated without the U, on the structure and in the magnetic order that r²SCAN+U gave. The coupling is eQVzz, for the ground level's tabulated quadrupole moment Q of +3886 mb (Stone, IAEA, INDC(NDS)-0833, 2021).", "The isomer shift is against NpAl₂, from the density at the nucleus by a straight line that is fitted to the measured shifts of 6 sites. So few sites, of which only one is in a metal, make the known error itself unsure. The one of Np(VI) was missed by 16 mm/s when it was left out of the fit. We haven't compared this nucleus's calculated couplings with measured ones.", "Spin–orbit coupling is left out, which can move the gradients at and beside Np. In our tests it moved some heavy elements' by next to nothing, and Bi's in Bi₂Se₃ by over half.", "The gradients are those of the magnetic state, whose order, uneven filling of the orbitals or slight distortion can give a site a gradient or an asymmetry that the structure's symmetry forbids.", "The remaining notes are on the crystal's structure and ground state.", "The ground state's moments on neptunium are the spins alone, without the orbital moments that spin–orbit coupling brings. The real moments on neptunium, and their order, may be quite different, or they may vanish.", "With spin–orbit coupling a gap in r²SCAN+U is usually too narrow, so it needn't be nearer the real one than the gap without.", "r²SCAN+U can choose the wrong magnetic order, or give one to a crystal that really has none."], "caution": "The crystal's structure or ground state is in some doubt; see the notes after the results.", "values": {"sites": {"Np": {"isomer_shift_mm_per_s": -5, "quadrupole_coupling_mm_per_s": null}}}, "structure": {"cell": {"a": 7.714, "c": 10.836}, "sites": [["Cs", "4d", 0, 0.5, 0.25], ["Np", "2a", 0, 0, 0], ["Br", "4e", 0, 0, 0.2561], ["Cl", "8h", 0.239, 0.239, 0]], "relaxed_in": "r²SCAN+U (U = 1 eV on Np)", "starting_structure": "a calculated one from the Alexandria database"}, "ground_state": {"method": "r²SCAN+U", "program": "dft", "energy_above_hull_meV_per_atom": 4, "magnetic_order": "antiferromagnetic", "kind_of_order_is_decided_in_this_method": false}, "notes_on_the_results": {"notes": ["At Np the calculation gives a quadrupole coupling eQVzz of +24.12 mm/s, from Vzz = +12.3 along c (towards a neighbouring Br) and η = 0, with Vzz in 10²¹ V/m².", "No quadrupole coupling is given as a value, since the f shell may be partly filled, and this calculation can't be relied on for which of its orbitals are filled.", "No hyperfine field is given, since at Np it usually comes mostly from the 5f electrons' orbital moment, which needs spin–orbit coupling.", "The remaining notes are on the crystal's structure and ground state.", "The magnetic order is undecided, since the lowest states are too close to rank with confidence. The spins lie 7.7 Å or more apart and hardly couple, so they would be paramagnetic at all but the lowest temperatures.", "The gap depends on the order: in r²SCAN+U and on the same k-points, another state, with a net moment of 3.0 μB per formula unit, has a gap that is 0.14 eV narrower.", "The electrons with a U may settle in several states, and this is the lowest that a search found in this cell."]}, "run_times": {"this_property": ["r²SCAN single point (18 atoms, 3×3×3 k-mesh, spin-polarised): 80 s on 4 vCPUs (Intel Xeon).", "r²SCAN single point (18 atoms, 64 k-points, spin-polarised): 31 s on 16 vCPUs (Intel Xeon).", "r²SCAN single point with electric field gradients (18 atoms, 64 k-points, spin-polarised, 800 eV cutoff): 78 s on 16 vCPUs (Intel Xeon).", "Together these used 34 vCPU-minutes."]}}